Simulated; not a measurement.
{"property": "formation energy and charge levels of a defect in a 2D semiconductor or insulator", "host": "monolayer MoSi₂N₄ (MoSi₂N₄ type (α₁))", "formula": "MoSi2N4", "defect": "Ga on a site of Si", "symbol": "Ga_Si", "series": ["Atoms on a site of Si, in monolayer MoSi₂N₄, with what is put in changing", "Monolayers with Ga on the site of a cation, with the host changing"], "method": "Plane-wave PAW DFT in our DFT code, on a free-standing monolayer that repeats only in its plane, with no symmetry and no vibrations. r²SCAN+rVV10 made 63 rough relaxations in a cell of 112 sites at one k-point, from different sites, remade bonds, random moves and net spins, and from the lowest neutral shapes among 120 relaxations in a learned potential. The search had no starts from the learned potential PET-MAD. In 3,051 other cases its starts gave a neutral form over 0.1 eV (4% of a typical gap) below the other first starts' in 1.0%, and such a form of another defect in 2.4%. That test covered only neutral states. r²SCAN+rVV10 relaxed the lowest few at each charge in the main cell of 252 sites at Γ, and HSE06, which has no dispersion here, relaxed the lowest few of those, and each charge's shape at the next. r²SCAN+rVV10 also tried HSE06's lowest. rev-vdW-DF2 relaxed only r²SCAN+rVV10's lowest, or failing that HSE06's. Each of these three functionals has its own lattice, which is held. Forces were brought under 0.025 eV/Å. The charges from −2 to +2 were tried. The screened hybrid is a single point on HSE06's structure. It is r²SCAN with a share of exact exchange that follows the sheet's calculated screening, from 10% at short range to 100% at long range. Spin–orbit coupling is only in the values that name it, which are single points with any moment along the normal. Each listed charge's lowest state in the main cell was tested by our DFT code's search for lower electronic states. A charged cell is corrected to a lone defect by our own form of the dielectric-slab correction (after Komsa and others, Phys. Rev. X 4, 031044), with r²SCAN+rVV10's static polarisabilities and the far atoms' potentials.", "lab_check_and_known_error": "This kind missed its lab check for levels, sites and ionisation energies, and passed it for the type of doping. The levels were measured by tunnelling in Mo and W dichalcogenides on substrates, while these sheets are free, and are themselves uncertain by 0.1 to 0.35 eV. With spin–orbit shifts added, HSE06's one-electron levels missed 21 measured depths by 0.30 eV on average (14% of the gap, against a mark of 10%), mostly by being shallower, and ordered 87% of clearly different pairs rightly. Its charge transition levels missed 12 by 0.29 eV (15%), the screened hybrid's by 0.27 (14%), and both ordered only 55% rightly. HSE06 had the measured type of doping in 24 of 26 cases, and the site, shape or spin in 10 of 14, some of them measured on thicker crystals, and two hosts' ionisation energies missed by 3% on average. Before doubtful measurements were set aside those were 25 of 29, 10 of 15 and, for three hosts, 6%. No formation energy was checked against a measurement. In r²SCAN+rVV10, and mostly in Mo and W dichalcogenides, a cell about twice as large moved formation energies and levels by 0.02 eV on average (under 1% of the mean energy or gap), though a shallow carrier's can move by 0.2. In that functional VASP repeated 49 formation energies to 0.02 eV on average (0.7% of their mean size), and 99 levels to under 0.01 eV (0.3% of the gap). In 59 cases from across this kind, a search with three times the starts found an HSE06 state that was over 0.1 eV lower (4% of a typical gap) at 10 of 195 charges, by up to 0.85 eV, though at none in a Mo or W dichalcogenide.", "definitions": "A defect counts as named while its guests stay near their sites and no other atom leaves its own by most of a bond. Other defects of the same atoms, such as swaps, weren't searched in full. Charge transition levels are thermodynamic, between the lowest shapes and spins found at each charge, and include the weakly screened energy of charging a sheet in vacuum. Of the band gaps, only the screened hybrid's and G₀W₀'s have that energy too, so a level just beyond another method's edge (a negative depth) can be inside a free sheet's gap. The screened hybrid's depths can be a few tenths of an eV too large, as its gap is mostly wider than G₀W₀'s and lacks spin–orbit coupling. A substrate or a dielectric would narrow the gap, and make donors and acceptors shallower. A carrier spreads over the cell if its mean weight on the outer half of the atoms is over 60% of that on all. A charge that is only such a carrier isn't counted, and a method that doesn't hold a charge has no value for its levels. A defect that is positive at mid-gap acts as a donor, and one that is negative as an acceptor, while a neutral one may still be a deep trap. There two charges are given where a level lies within 0.1 eV, and a neutral defect's spread carrier counts as given up. The screening length is 2π times the in-plane polarisability. One-electron levels are Kohn–Sham eigenvalues above that method's valence band, aligned by the far atoms with no charge correction. They're among the ten bands on either side of the last filled one, less those that spread over the cell. Without spin or spin–orbit coupling each holds two electrons. HSE06's solid reservoirs have r²SCAN+rVV10's cells, which are scaled to its own minimum unless they hold layers, chains or molecules. In a limit that is rich in one of the host's elements, the monolayer sets the other's, and no further compound is considered. A method in which the monolayer is unstable against its elements has no such limits. Heights count from the bent sheet, and nearest atoms are in Å from the defect's middle, with z along the normal. Moments are Hirshfeld's. A small v is a vacancy.", "notes": ["At the charge +2, r²SCAN+rVV10 didn't hold a further hole at the defect.", "At the charge +1, r²SCAN+rVV10 didn't hold a further hole at the defect.", "At the charge -2, r²SCAN+rVV10 didn't hold a further electron at the defect."], "host_values": {"lattice_constants_Å": {"HSE06": [2.883], "r²SCAN+rVV10": [2.89], "rev-vdW-DF2": [2.903]}, "bonds_in_HSE06_Å": {"Si–N": [1.73, 1.74], "Mo–N": [2.07]}, "band_gap_eV": {"HSE06": 2.28, "screened hybrid": 2.85, "r²SCAN+rVV10": 1.9, "rev-vdW-DF2": 1.77, "r²SCAN+rVV10 with spin–orbit coupling": 1.9, "G₀W₀ from r²SCAN, on HSE06's structure": 2.65}, "valence_band_from_the_vacuum_eV": {"HSE06": -5.79, "screened hybrid": -6.03, "r²SCAN+rVV10": -5.47, "rev-vdW-DF2": -5.58, "r²SCAN+rVV10 with spin–orbit coupling": -5.47}, "static_screening_length_in_r²SCAN+rVV10_Å": 49.4, "formation_energy_eV_per_formula_unit": {"HSE06": -7.01, "r²SCAN+rVV10": -7.9, "rev-vdW-DF2": -7.17}}, "formation_energy_when_neutral_eV": {"caution": "Some of these results are doubtful; see the notes after them.", "from solid Ga (Cmce) and diamond-structure Si": {"HSE06": 2.7, "r²SCAN+rVV10": 2.37, "rev-vdW-DF2": 2.34}, "notes_on_the_results": {"caution": ["A carrier spreads over the cell, so this value depends on the cell's size. In r²SCAN+rVV10 it moves by +0.10 eV from Γ to the zone's boundary."]}}, "charge_with_the_Fermi_level_at_mid_gap": {"HSE06": "-1", "screened hybrid": "-1", "r²SCAN+rVV10": "-1", "rev-vdW-DF2": "-1"}, "charges_stable_within_the_gap": {"HSE06": [0, -1], "screened hybrid": [0, -1]}, "charge_transition_levels": [{"transition": "(0/-1)", "caution": "Some of these results are doubtful; see the notes after them.", "from_the_vacuum_eV": {"HSE06": -5.33, "screened hybrid": -5.26, "r²SCAN+rVV10": -5.09, "rev-vdW-DF2": -5.2, "r²SCAN+rVV10 with spin–orbit coupling": -5.09}, "above_the_valence_band_eV": {"HSE06": 0.46, "screened hybrid": 0.76, "r²SCAN+rVV10": 0.38, "rev-vdW-DF2": 0.38, "r²SCAN+rVV10 with spin–orbit coupling": 0.39}, "below_the_conduction_band_eV": {"HSE06": 1.82, "screened hybrid": 2.08, "r²SCAN+rVV10": 1.52, "rev-vdW-DF2": 1.38, "r²SCAN+rVV10 with spin–orbit coupling": 1.52}, "notes_on_the_results": {"caution": ["A carrier spreads over the cell, so this is a shallow, band-like level whose depth is mostly set by the cell's size, above all in the screened hybrid. In r²SCAN+rVV10 it moves by -0.11 eV from Γ to the zone's boundary."]}}], "agreement_of_the_methods": "HSE06, r²SCAN+rVV10 and rev-vdW-DF2 agree on the sign of the formation energy from the elements, and span 0.36 eV, or 13% of the largest. HSE06, screened hybrid, r²SCAN+rVV10 and rev-vdW-DF2 agree on its charge at mid-gap. From the vacuum, the 4 functionals' (0/-1) levels span 0.24 eV, or 11% of HSE06's gap.", "states": [{"charge": 0, "method": "HSE06", "net_spin_μB": 1, "structure": "One Ga lies 0.15 Å outwards from a site of Si, with 4 N at 1.88 (×3) and 1.95 Å.", "Bader_charges_e": ["Ga +1.75"], "holes_spread_over_the_cell": 1, "one_electron_levels_in_the_gap_eV": {"HSE06": [], "r²SCAN+rVV10 with spin–orbit coupling": []}, "nearest_atoms": ["Ga 0.00 0.00 3.14", "N 0.00 0.00 1.19", "N 0.00 1.82 3.57", "N 1.58 -0.91 3.57", "N -1.58 -0.91 3.57", "Si -1.43 2.52 3.00", "Si 1.47 -2.50 3.00", "Si 2.90 -0.02 3.00", "Si 1.44 2.52 3.00", "Si -1.46 -2.50 3.00", "Si -2.90 -0.02 3.00"]}, {"charge": -1, "method": "HSE06", "net_spin_μB": 0, "structure": "One Ga lies 0.14 Å outwards from a site of Si, with 4 N at 1.88 (×3) and 1.93 Å.", "Bader_charges_e": ["Ga +1.75"], "one_electron_levels_in_the_gap_eV": {"HSE06": [], "r²SCAN+rVV10 with spin–orbit coupling": []}, "charge_correction_eV": 1.13, "nearest_atoms": ["Ga 0.00 0.00 3.13", "N 0.00 0.00 1.20", "N 1.58 -0.91 3.58", "N 0.00 1.83 3.58", "N -1.58 -0.91 3.58", "Si -1.43 2.52 3.00", "Si 1.46 -2.50 3.00", "Si 2.90 -0.02 3.00", "Si 1.43 2.52 3.00", "Si -2.90 -0.02 3.00", "Si -1.46 -2.50 3.00"]}], "run_times": ["r²SCAN+rVV10 single point in our DFT code (112 atoms): 21 s on 4 vCPUs (AMD EPYC).", "r²SCAN+rVV10 rough relaxations of the search, up to eight in turn, in our DFT code, 13 runs (112 atoms): 128 to 2,755 s each on 4 vCPUs (AMD EPYC 9755).", "relaxations with a learned potential, and not DFT (112 atoms): 7 s on one shared H100.", "r²SCAN+rVV10 single point in our DFT code, 4 runs (252 atoms): 46 to 209 s each on 16 vCPUs (AMD EPYC, AMD EPYC 9755, Intel Xeon 6975P-C).", "r²SCAN+rVV10 relaxation in our DFT code, 5 runs (252 atoms): 142 to 347 s each on 16 vCPUs (AMD EPYC 9755, Intel Xeon 6975P-C, Intel Xeon Platinum 8488C).", "HSE06 single point in our DFT code (252 atoms): 15 s on one H200.", "HSE06 relaxation in our DFT code, 2 runs (252 atoms): 16 to 27 s each on one H100.", "HSE06 search for a lower electronic state in our DFT code, 2 runs (252 atoms): 55 to 69 s each on one H100.", "r²SCAN+rVV10 search for a lower electronic state in our DFT code, 2 runs (252 atoms): 582 to 596 s each on 16 vCPUs (AMD EPYC 9755).", "screened hybrid single point in our DFT code (252 atoms): 31 s on one H200.", "screened hybrid single point with a search for a lower electronic state in our DFT code, 2 runs (252 atoms): 54 to 150 s each on one H100.", "rev-vdW-DF2 single point in our DFT code (252 atoms): 52 s on 16 vCPUs (AMD EPYC).", "rev-vdW-DF2 relaxation with a search for a lower electronic state in our DFT code, 2 runs (252 atoms): 150 to 543 s each on 16 vCPUs (AMD EPYC 9755).", "r²SCAN+rVV10 spin–orbit single point in our DFT code (252 atoms): 25 s on one H200.", "r²SCAN+rVV10 spin–orbit single point with a search for a lower electronic state in our DFT code, 2 runs (252 atoms): 29 to 52 s each on one H100."]}